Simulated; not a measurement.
{"formula": "V2InSn2", "space_group": "Cmce", "property": "magnetic ordering temperature, exchange couplings and magnons", "method": {"name": "r²SCAN linear response, with a classical Monte Carlo", "program": "The DFT code and UppASD 6.0.2"}, "notes": ["The spins are turned slightly, with all the electrons free to relax, and the energy is mapped on E = −Σ J e·e over pairs of unit vectors, so a positive J favours parallel spins.", "The response is on a k-mesh of 240 points, with 212 empty bands and a smearing of 0.1 eV.", "The model leaves out anisotropy, which can hold a collinear order against a small gain.", "The Curie–Weiss temperature is much rougher than an ordering temperature, and can have the wrong sign where couplings compete.", "A coupling's neighbours are the number of such pairs that an atom of its first site has, on average.", "An element's sites are numbered as they come in the structure.", "The values leave out spin–orbit coupling.", "The remaining notes are on the crystal's structure and ground state.", "r²SCAN puts grey tin, the reference for Sn, about 0.1 eV per atom too far below white tin, the metal (against the real difference in Mehl et al., arXiv:2010.07168). So a metal's formation energy can be about 0.1 eV too high for each Sn atom, as our fit to measured intermetallics also finds, with a wide scatter. That changes its energy above the hull only where elemental Sn is a competing phase.", "r²SCAN can give a metal moments that are too large, or that the real one lacks, and can choose the wrong order.", "r²SCAN's large moments on V made several metals' volumes over 5% too large in our tests."], "caution": "Some of these results are doubtful; see the notes after them.", "structure": {"cell": {"a": 5.764, "b": 20.103, "c": 6.869}, "sites": [["V", "8e", 0.25, 0.1669, 0.25], ["V", "8f", 0, 0.0855, 0.5503], ["In", "8e", 0.25, 0.0201, 0.25], ["Sn", "8f", 0, 0.118, 0.9343], ["Sn", "8f", 0, 0.2236, 0.5769]], "relaxed_in": "r²SCAN", "starting_structure": "a calculated one from the Open Quantum Materials Database"}, "values": {"neel_temperature_K": null, "mean_field_temperature_K": null, "curie_weiss_temperature_K": -1660, "model_keeps_the_order": false, "magnon_bandwidth_meV": null, "mean_spins_with_what_they_induce_μB": {"V1": 1.98, "V2": 1.85}, "chief_couplings": [{"pair": "V1–V1", "distance_Å": 2.88, "neighbours": 2, "spins": "opposed", "J_meV": -110.0}, {"pair": "V1–V1", "distance_Å": 4.79, "neighbours": 1, "spins": "parallel", "J_meV": 39.0}, {"pair": "V1–V1", "distance_Å": 4.79, "neighbours": 1, "spins": "parallel", "J_meV": 21.5}, {"pair": "V1–V1", "distance_Å": 5.59, "neighbours": 4, "spins": "opposed", "J_meV": -17.8}, {"pair": "V1–V2", "distance_Å": 3.0, "neighbours": 1, "spins": "opposed", "J_meV": -146.6}, {"pair": "V1–V2", "distance_Å": 3.0, "neighbours": 1, "spins": "parallel", "J_meV": -37.4}, {"pair": "V1–V2", "distance_Å": 5.06, "neighbours": 1, "spins": "opposed", "J_meV": -18.3}, {"pair": "V1–V2", "distance_Å": 5.06, "neighbours": 1, "spins": "parallel", "J_meV": 0.7}, {"pair": "V1–V2", "distance_Å": 5.28, "neighbours": 1, "spins": "opposed", "J_meV": -22.9}, {"pair": "V1–V2", "distance_Å": 5.28, "neighbours": 1, "spins": "parallel", "J_meV": -3.8}, {"pair": "V2–V2", "distance_Å": 3.51, "neighbours": 1, "spins": "parallel", "J_meV": -9.7}, {"pair": "V2–V2", "distance_Å": 3.98, "neighbours": 2, "spins": "opposed", "J_meV": -17.6}]}, "ground_state": {"method": "r²SCAN", "program": "dft", "energy_above_hull_meV_per_atom": 66, "magnetic_order": "antiferromagnetic"}, "notes_on_the_results": {"notes": ["In this calculation it is a metal.", "All of one atom's couplings add up to: V1 +495, V2 +197 meV. In such a sum each counts as positive where it favours this order. The model fades them out between 7 and 14 Å, and each sum is of the faded ones, though the chief couplings are given whole. Pairs that the crystal's symmetry relates have different couplings in this order, which no Heisenberg model on a rigid lattice would give. One cause may be that the order strains the cell, so that the pairs' lengths differ from those listed by up to 0.12 Å. The couplings are therefore averaged for all but the magnons, and then add up to: V1 +355, V2 +56.9 meV. In the model, parallel spins lie 316 meV per spin above this order, with the structure held.", "Cooled in UppASD, the model ends in a spiral or canted state, 19 meV per spin below this order. That gain is 15.5% of the cooled state's energy. In that state the V1–V2 pairs at 3.00 Å that are parallel in this order have a mean cosine of −0.41, and the V1–V2 pairs at 3.00 Å that are opposed in this order have a mean cosine of −0.42.", "In a classical Monte Carlo (UppASD) the cooled state orders at 617 K, against 1370 K in mean field. Since that state isn't the collinear order that was calculated, neither of its temperatures is given as a value. Couplings from small turns may not hold so far from the calculated order, so they suggest only that turning some spins would lower it.", "The remaining notes are on the crystal's structure and ground state.", "In its magnetic order, a distortion strains the crystal by up to 1.0% and shifts atoms by up to 0.10 Å, which is averaged out in the structure that is given."]}, "run_times": {"this_property": ["r²SCAN single point (20 atoms, 36 k-points, spin-polarised, light settings): 22 s on 16 vCPUs (Intel Xeon).", "r²SCAN single point with exchange couplings (20 atoms, 240 k-points, spin-polarised): 2.4 h on 32 vCPUs (Intel Xeon).", "UppASD, classical Heisenberg Monte Carlo temperature scan with the model's ground state and spin waves (8 spins and 964 couplings per cell, supercells of some thousands of spins): 38 s on 16 vCPUs (AMD EPYC).", "Together these used 76 vCPU-hours."]}}